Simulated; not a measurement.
{"formula": "Ag2PS3", "space_group": "P2_1/c", "property": "Bader charges", "method": {"name": "r²SCAN, with Bader's analysis of the density", "program": "our DFT code", "known_error": "In our tests on over 100 crystals, our DFT code's and VASP's mean charges of an element differed by 0.01 e in the median, and by about 0.3 e at most, in perchlorates, where our DFT code's match a calculation with all the electrons."}, "notes": ["Sites are numbered by element in the order of the structure's list, and are given only where an element's atoms differ by 0.05 e or more.", "A Bader charge is not an oxidation state: in a salt it's usually smaller, and in an alloy it also counts how the atoms share the space.", "Our own script averages the atoms' charges, and gives any maximum of the density on a bond between two like atoms of a non-metal or metalloid to those atoms.", "The remaining notes are on the crystal's structure and ground state.", "r²SCAN puts Cu's and Ag's filled d levels too high, so such a compound's gap is typically 0.6 to 1.1 eV too narrow, and can close."], "caution": "The crystal's structure or ground state is in some doubt; see the notes after the results.", "values": {"mean_charges_e": {"Ag": 0.46, "P": 1.24, "S": -0.72}, "charges_of_unlike_sites_e": {"Ag1": 0.46, "Ag2": 0.46, "Ag3": 0.44, "Ag4": 0.49, "Ag5": 0.46, "Ag6": 0.47, "P1": 1.27, "P2": 1.24, "P3": 1.21, "S1": -0.71, "S2": -0.74, "S3": -0.74, "S4": -0.7, "S5": -0.71, "S6": -0.79, "S7": -0.71, "S8": -0.7, "S9": -0.68}, "mean_basin_volumes_Å3": {"Ag": 21.0, "P": 11.3, "S": 25.2}}, "structure": {"cell": {"a": 6.678, "b": 11.585, "c": 20.026, "beta": 93.4}, "sites": [["Ag", "4e", -0.0142, 0.1512, 0.1299], ["Ag", "4e", 0.0379, 0.1231, 0.8852], ["Ag", "4e", 0.0131, 0.5923, 0.1564], ["Ag", "4e", 0.4258, 0.697, 0.4952], ["Ag", "4e", 0.4078, 0.5405, 0.9043], ["Ag", "4e", 0.4151, 0.7086, 0.1997], ["P", "4e", 0.0396, 0.0947, 0.5126], ["P", "4e", 0.3305, 0.5037, 0.7319], ["P", "4e", 0.442, 0.0101, 0.1269], ["S", "4e", 0.0375, 0.6191, 0.8915], ["S", "4e", 0.1573, 0.6467, 0.7322], ["S", "4e", 0.1354, 0.6916, 0.0537], ["S", "4e", 0.1792, 0.1472, 0.2463], ["S", "4e", 0.1979, 0.0226, 0.0609], ["S", "4e", 0.3347, 0.1129, 0.4986], ["S", "4e", 0.3936, 0.6574, 0.3725], ["S", "4e", 0.4108, 0.1428, 0.8881], ["S", "4e", 0.4208, 0.0136, 0.7037]], "relaxed_in": "r²SCAN", "starting_structure": "a measured one from the Crystallography Open Database"}, "ground_state": {"method": "r²SCAN", "program": "our DFT code", "energy_above_hull_meV_per_atom": 0, "magnetic_order": "none"}, "notes_on_the_results": {"notes": ["The remaining notes are on the crystal's structure and ground state.", "The crystal's relaxation moved far from the starting structure."]}, "run_times": {"this_property": ["Our DFT code, r²SCAN single point with Bader charges (72 atoms, 30 k-points): 1.8 min on 16 vCPUs (AMD EPYC)."]}}